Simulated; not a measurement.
{"formula": "Zn3In2F8", "space_group": "C2/m", "property": "band gap under pressure", "method": {"name": "r²SCAN+rVV10, from cells of slightly less and more volume with the shape and atoms relaxed, at 0 K", "program": "dft", "known_error": "In our tests of r²SCAN on nine mostly stiff crystals without moments, the gap's dE/d ln V was on average 1.0 eV from the measured one and its dE/dP 7 meV per GPa, though a soft crystal's error per GPa can be many times that."}, "notes": ["Its molecules, chains or layers are only weakly bound to one another, so the modulus, and any slope per GPa, is rough.", "The remaining notes are on the crystal's structure and ground state.", "The gap of a halide in r²SCAN+rVV10 is typically 25 to 35% too narrow, by our tests."], "values": {"gap_slope_with_pressure_meV_per_GPa": -188, "gap_slope_with_log_volume_eV": 3.44, "least_direct_gap_slope_with_log_volume_eV": 5.14, "hydrostatic_bulk_modulus_GPa": 18.3}, "structure": {"cell": {"a": 14.21, "b": 6.067, "c": 5.247, "beta": 108.76}, "sites": [["Zn", "2a", 0, 0, 0], ["Zn", "4h", 0, 0.257, 0.5], ["In", "4i", 0.3077, 0, 0.8385], ["F", "4i", 0.0761, 0, 0.399], ["F", "4i", 0.4137, 0, 0.5643], ["F", "8j", 0.0788, 0.2413, 0.8953]], "relaxed_in": "r²SCAN+rVV10", "starting_structure": "a calculated one from the Alexandria database"}, "ground_state": {"method": "r²SCAN+rVV10", "program": "dft", "energy_above_hull_meV_per_atom": 62, "band_gap_eV": 2.85, "magnetic_order": "none"}, "notes_on_the_results": {"notes": ["With 2% less and more volume (steps of 0.02 in ln V), and the shape and atoms relaxed, the pressure changes by +0.42 and −0.32 GPa, which is a bulk modulus of 18.3 GPa. Each 1% of volume changes a by 0.84%, b by 0.09% and c by 0.08%, and the angles too.", "The r²SCAN+rVV10 gap changes by −69 meV when squeezed and by +69 meV when stretched, so dE/d ln V is 3.44 eV and dE/dP is −187.7 meV per GPa.", "The least direct gap changes by −105 meV when squeezed and by +101 meV when stretched, so its dE/d ln V is 5.14 eV and its dE/dP is −280.9 meV per GPa."]}, "run_times": {"this_property": ["r²SCAN+rVV10 relaxation in a fixed cell, 7 runs (13 atoms, 200 k-points): from 9 s (1 step) to 20 s (5 steps) on 16 vCPUs (AMD EPYC), summing to 1.8 min.", "r²SCAN+rVV10 single point with band energies, 3 runs (13 atoms, 48 k-points, bands at 58 k-points): 6 to 9 s each on 16 vCPUs (AMD EPYC), summing to 22 s.", "Together these used 34 vCPU-minutes."]}}